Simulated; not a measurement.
{"formula": "Si", "space_group": "Fd-3m", "property": "surface energy and band edges", "of": {"face": "(1 0 0)", "termination": "Si, with Si at 1.36 Å beneath it as cut"}, "method": {"name": "r²SCAN on a slab, with HSE06 for the band edges that are marked so", "program": "dft", "known_error": "In our tests on ten faces, ionisation energies were on average 0.4 eV off in HSE06 and 0.8 in r²SCAN, and up to 1.1 and 1.7 too low (MgO), and seven faces' affinities 0.3 and 0.4 eV off on average, and up to 0.9 and 1.2; the surface energy is untested."}, "notes": ["The band edges are the crystal's own, and leave out the face's states in the gap.", "The cut breaks 13.5 Si–Si (2.36 Å) bonds per nm², for the two new faces together.", "The slab is bare and stoichiometric. A learned potential (PET-OMat) chose its cut and starting positions, from which r²SCAN relaxed it, with its middle held. A reconstruction may have been missed."], "caution": "Some of these results are doubtful; see the notes after them.", "structure": {"origin_choice": 2, "cell": {"a": 5.444}, "sites": [["Si", "8a", 0.125, 0.125, 0.125]], "relaxed_in": "r²SCAN", "starting_structure": "a measured one from the Crystallography Open Database", "slab": {"atoms": 32, "thickness_A": 21.8, "surface_cell": {"a": 3.85, "b": 7.7, "gamma": 90.0}}}, "values": {"surface_energy_J_per_m2": 1.5, "ionisation_energy_eV": 5.15, "electron_affinity_eV": 4.37, "ionisation_energy_hse06_eV": 5.37, "electron_affinity_hse06_eV": 4.23, "gap_at_face_eV": 0.27, "empty_surface_states_below_conduction_bottom_eV": 0.5, "tensile_surface_stress_averaged_over_directions_N_per_m": 0.5, "outer_atoms_move_out_from_slab_middle_A": {"Si": {"least": -0.61, "greatest": 0.06}}}, "measured": ["The measured ionisation energy is 5.27 eV, on the (001) face, for the 2×1 reconstructed surface, by photoelectron spectroscopy, on a single crystal (Cheng et al., Nanomaterials, 2022).", "The measured ionisation energy is 5.15 eV, for a (111) surface cleaved in vacuum, from the photoelectric threshold, on a single crystal (Allen and Gobeli, Physical Review, 1962).", "A measured value depends on the face, and on how clean and flat the surface was.", "Measured: electron affinity 3.83 eV ((100) face, angle-resolved UPS).", "Measured: ionisation energy 5.3 eV (diamond, single crystal, (100) face, clean 2x1 reconstructed surface).", "Measured: ionisation energy 5.11 eV (single crystal, (100) face, photoelectric yield threshold).", "Measured: surface energy 1.36 J/m² (diamond, single crystal, (100) face)."], "ground_state": {"method": "r²SCAN", "program": "dft", "energy_above_hull_meV_per_atom": 0, "magnetic_order": "none"}, "notes_on_the_results": {"notes": ["Relaxing forms new Si–Si bonds of 2.28 Å in place of severed ones, and doubles the face's cell.", "It moves Si atoms by up to 1.3 Å, so the values are of a face that has rearranged, and may no longer end as it was cut.", "The remaining notes are on the crystal's structure and ground state.", "At its size, the gap in r²SCAN is typically 20 to 40% too narrow, by our tests, and can be under half the real one."]}, "run_times": {"this_property": ["The learned potential PET-OMat, screening and relaxations of candidate slabs, 3 runs (at most 128 atoms): from 18 s (1 face) to 69 s (7 faces) on 16 vCPUs (AMD EPYC), summing to 2.0 min.", "r²SCAN relaxation in a fixed cell (24 atoms, 18 k-points, cell with vacuum, 4 steps): 4 s on one H100 GPU.", "r²SCAN relaxation in a fixed cell, 4 runs (cell with vacuum): from 10 s (14 atoms, 100 k-points, 2 steps) to 68 s (22 atoms, 70 k-points, 4 steps) on 16 vCPUs, summing to 2.4 min.", "r²SCAN relaxation in a fixed cell, 3 runs (cell with vacuum): from 13 s (10 atoms, 36 k-points, 4 steps) to 28 s (16 atoms, 30 k-points, 3 steps) on 4 vCPUs, summing to 60 s.", "r²SCAN single point, 8 runs: from 4 s (4 atoms, 416 k-points) to 25 s (24 atoms, 32 k-points, cell with vacuum) on 4 vCPUs, summing to 1.8 min.", "r²SCAN single point, 4 runs (cell with vacuum): from 8 s (14 atoms, 225 k-points) to 26 s (22 atoms, 150 k-points) on 16 vCPUs, summing to 69 s.", "r²SCAN single point with band energies (32 atoms, 32 k-points, bands at 26 k-points, cell with vacuum): 41 s on 16 vCPUs (AMD EPYC).", "r²SCAN single point with band energies, 2 runs (2 atoms, bands at 1 k-point): 1 s (7×7×7 k-mesh) and 1 s (432 k-points) on 4 vCPUs (AMD EPYC).", "HSE06 single point with band energies (2 atoms, 7×7×7 k-mesh, bands at 2 k-points): 4 s on 16 vCPUs (Intel Xeon).", "HSE06 single point, 3 runs (cell with vacuum): from 20 s (10 atoms, 36 k-points) to 2.3 min (24 atoms, 15 k-points) on 16 vCPUs, summing to 4.5 min.", "Together these used 3.1 vCPU-hours and 4 s of an H100.", "These runs were for 3 cuts of its faces together."]}}